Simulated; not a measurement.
{"material": "amorphous CaO on Si", "family": "amorphous insulators on silicon, germanium and other cubic channels", "design": {"channel": "Si", "host": "Ca", "guest": null, "share": 0.2, "nitrogen": 0}, "what": "one periodic stack of amorphous CaO and Si(001), with two interfaces", "formula": "Ca62O78Si88", "method": "A stack is periodic, with two abrupt interfaces on Si(001), and has no native oxide, interlayer, hydrogen or fixed charge. The insulator has just enough extra anions to take the electrons of the faces' cut bonds. The insulator was melted and quenched between the faces by the learned potential PET-MAD, with every mass set to 25 u, under restraints that keep the channel whole, its back bonds free of anions, the anions apart and the film unpolarised. Then r²SCAN relaxed it for up to about eight steps at one k-point, with the channel's inner planes held, and lined up the two sides by the potentials at their atoms. The insulator's edges are medians over 6 cells of the glass alone, which PET-MAD quenched and r²SCAN relaxed. They are from PBE0 with 1/ε∞ of exact exchange, in one snapshot of PET-MAD's zero-point and 300 K vibrations. The channel's edges are HSE06's at r²SCAN's lattice, with the valence edge raised as spin–orbit coupling raises r²SCAN's. The code is our DFT code, but for the channel's lattice and spin–orbit shift and the glass's ε∞, which are VASP's.", "check_against_measurements": {"summary": "This method failed its check, against internal photoemission from one group on 12 channels and photoemission from seven groups on silicon. Between channels, a change in the insulator's conduction edge over the channel's valence edge was 0.68 eV off (root mean square), where 0.5 was allowed and predicting no change gives 0.70. A change of insulator was 0.69 eV off for electrons, against 0.64, and 0.87 for holes, against 0.92. Without silica, both were about twice as far off as predicting no change. Against internal photoemission, the conduction edges of insulators other than silica lay 0.5 eV too low on silicon, on average, and 0.5 eV too high on germanium. Barriers for holes were 0.7 eV too high on average, and Al₂O₃'s and HfO₂'s on silicon 0.9 to 2.3 eV too high. Nine of the alloy channels weren't compared, SiGe among them. The channel's gap, which the barrier for electrons subtracts, is unchecked, as are the density, the permittivity and the bonds.", "properties": {}}, "caveats": ["The potential feels no long-range field, and it sets where the ions near the interface end up, and so the interface's dipole. Melting eight pairs again in r²SCAN moved their mean barriers by up to 0.7 eV, and the standard errors leave that out.", "A stack has a gap if r²SCAN gives it over 0.3 eV at its one k-point. The others are averaged in, and the mean is unsound if they are the majority.", "By our own rule, a cell is partly crystallised if its cations' strongest Bragg peak is over half a perfect crystal's. Glassy ones have 0.15 to 0.4 of it, and some lie between.", "The hybrid's gaps of these glasses can miss those of real films by about 2 eV either way. Silica's is 9.9 eV against a measured 8.9 (Afanas'ev and Stesmans, 2000)."], "this_stack": {"electron_barrier_ev": 0.547, "hole_barrier_ev": 3.104, "r2scan_gap_at_one_k_point_ev": 0.613}, "mean_of_all_stacks": {"electron_barrier_ev": 1.074, "hole_barrier_ev": 2.576, "percent_with_a_gap": 90.0}, "partly_crystallised": false, "strongest_bragg_peak_of_the_cations": 0.224, "mean_atom_of_the_channel_faces": {"bonds_to_insulator_anions": 2.062, "bonds_to_insulator_cations": 0.0, "bonds_along_the_face": 0.0, "share_with_under_four_bonds": 0.0}, "largest_force_left_ev_angstrom": 0.093, "quench_ps": 13.8, "structure_from_learned_potential": {"lattice_angstrom": [[10.88, 0.0, 0.0], [0.0, 10.88, 0.0], [0.0, 0.0, 35.989]], "sites_fractional": [["Si", 0.031, 0.0094, 0.3771], ["Si", 0.2385, 0.2158, 0.3766], ["Si", 0.976, 0.4647, 0.38], ["Si", 0.2728, 0.7577, 0.3757], ["Si", 0.4838, 0.952, 0.4012], ["Si", 0.7713, 0.2555, 0.3763], ["Si", 0.5268, 0.515, 0.37], ["Si", 0.7436, 0.72, 0.3756], ["Si", 0.1261, 0.3659, 0.3418], ["Si", 0.3892, 0.1072, 0.3429], ["Si", 0.1347, 0.8717, 0.3387], ["Si", 0.3804, 0.6244, 0.3361], ["Si", 0.6316, 0.3636, 0.3377], ["Si", 0.8849, 0.1187, 0.3399], ["Si", 0.6248, 0.8829, 0.3455], ["Si", 0.8829, 0.6123, 0.3391], ["Si", 0.0012, 0.2494, 0.3018], ["Si", 0.2559, 0.0031, 0.3022], ["Si", 0.0019, 0.7487, 0.3027], ["Si", 0.247, 0.4967, 0.3026], ["Si", 0.4948, 0.2434, 0.3027], ["Si", 0.7492, 0.9986, 0.3037], ["Si", 0.5067, 0.7582, 0.3025], ["Si", 0.7508, 0.4975, 0.301], ["Si", 0.125, 0.125, 0.2645], ["Si", 0.375, 0.375, 0.2645], ["Si", 0.125, 0.625, 0.2645], ["Si", 0.375, 0.875, 0.2645], ["Si", 0.625, 0.125, 0.2645], ["Si", 0.875, 0.375, 0.2645], ["Si", 0.625, 0.625, 0.2645], ["Si", 0.875, 0.875, 0.2645], ["Si", 0.0, 0.0, 0.2267], ["Si", 0.25, 0.25, 0.2267], ["Si", 0.0, 0.5, 0.2267], ["Si", 0.25, 0.75, 0.2267], ["Si", 0.5, 0.0, 0.2267], ["Si", 0.75, 0.25, 0.2267], ["Si", 0.5, 0.5, 0.2267], ["Si", 0.75, 0.75, 0.2267], ["Si", 0.125, 0.375, 0.1889], ["Si", 0.375, 0.125, 0.1889], ["Si", 0.125, 0.875, 0.1889], ["Si", 0.375, 0.625, 0.1889], ["Si", 0.625, 0.375, 0.1889], ["Si", 0.875, 0.125, 0.1889], ["Si", 0.625, 0.875, 0.1889], ["Si", 0.875, 0.625, 0.1889], ["Si", 0.0, 0.25, 0.1512], ["Si", 0.25, 0.0, 0.1512], ["Si", 0.0, 0.75, 0.1512], ["Si", 0.25, 0.5, 0.1512], ["Si", 0.5, 0.25, 0.1512], ["Si", 0.75, 0.0, 0.1512], ["Si", 0.5, 0.75, 0.1512], ["Si", 0.75, 0.5, 0.1512], ["Si", 0.125, 0.125, 0.1134], ["Si", 0.375, 0.375, 0.1134], ["Si", 0.125, 0.625, 0.1134], ["Si", 0.375, 0.875, 0.1134], ["Si", 0.625, 0.125, 0.1134], ["Si", 0.875, 0.375, 0.1134], ["Si", 0.625, 0.625, 0.1134], ["Si", 0.875, 0.875, 0.1134], ["Si", 0.0016, 0.9962, 0.0763], ["Si", 0.2526, 0.2524, 0.0748], ["Si", 0.9968, 0.5035, 0.0748], ["Si", 0.2531, 0.7517, 0.0751], ["Si", 0.4959, 0.0009, 0.0742], ["Si", 0.7498, 0.2533, 0.0738], ["Si", 0.5042, 0.4955, 0.0742], ["Si", 0.7484, 0.753, 0.0741], ["Si", 0.129, 0.3832, 0.0382], ["Si", 0.3762, 0.1303, 0.0345], ["Si", 0.1317, 0.8818, 0.037], ["Si", 0.3788, 0.6233, 0.0381], ["Si", 0.6315, 0.3812, 0.0318], ["Si", 0.8763, 0.1182, 0.0391], ["Si", 0.6154, 0.8726, 0.0354], ["Si", 0.8776, 0.6323, 0.035], ["Si", 0.0146, 0.2391, 0.0055], ["Si", 0.2252, 0.0313, 0.9964], ["Si", 0.0316, 0.7371, 0.9989], ["Si", 0.2387, 0.523, 0.9989], ["Si", 0.527, 0.2284, 0.9959], ["Si", 0.7348, 0.0094, 0.0001], ["Si", 0.5055, 0.7286, 0.9955], ["Si", 0.7351, 0.5373, 0.9936], ["Ca", 0.1528, 0.0105, 0.7877], ["O", 0.2857, 0.6647, 0.7691], ["O", 0.1429, 0.6369, 0.9875], ["O", 0.0072, 0.1558, 0.4895], ["Ca", 0.2609, 0.4599, 0.7679], ["Ca", 0.5918, 0.7074, 0.5921], ["O", 0.7172, 0.3781, 0.8257], ["O", 0.6874, 0.6151, 0.6446], ["Ca", 0.6521, 0.3535, 0.7656], ["O", 0.1122, 0.2693, 0.9008], ["Ca", 0.4868, 0.0513, 0.815], ["O", 0.3043, 0.1435, 0.811], ["Ca", 0.3797, 0.21, 0.756], ["O", 0.231, 0.2998, 0.7244], ["O", 0.8348, 0.3846, 0.5009], ["O", 0.7929, 0.5284, 0.9524], ["Ca", 0.6371, 0.4196, 0.5147], ["O", 0.6019, 0.0489, 0.8652], ["O", 0.9797, 0.9454, 0.4144], ["O", 0.1708, 0.3683, 0.5439], ["Ca", 0.8006, 0.9641, 0.5979], ["Ca", 0.2137, 0.2757, 0.8471], ["Ca", 0.19, 0.1079, 0.5603], ["Ca", 0.995, 0.1301, 0.9284], ["Ca", 0.3624, 0.3268, 0.5186], ["Ca", 0.8209, 0.487, 0.7145], ["Ca", 0.8099, 0.7586, 0.9395], ["O", 0.8164, 0.196, 0.904], ["O", 0.1111, 0.9154, 0.5525], ["O", 0.5888, 0.146, 0.7615], ["O", 0.0224, 0.5185, 0.4195], ["O", 0.7843, 0.7851, 0.8787], ["O", 0.4574, 0.4203, 0.7819], ["O", 0.3489, 0.3965, 0.8809], ["O", 0.637, 0.3793, 0.6957], ["Ca", 0.5252, 0.6779, 0.4384], ["O", 0.2563, 0.9847, 0.9553], ["O", 0.0361, 0.1246, 0.6791], ["Ca", 0.2941, 0.8071, 0.7232], ["O", 0.2796, 0.2747, 0.4164], ["Ca", 0.3196, 0.8553, 0.5518], ["O", 0.7116, 0.1864, 0.4121], ["O", 0.1328, 0.8391, 0.8198], ["O", 0.9396, 0.662, 0.7117], ["O", 0.4832, 0.7779, 0.6972], ["Ca", 0.5212, 0.0877, 0.6173], ["Ca", 0.647, 0.1102, 0.9247], ["O", 0.4358, 0.7473, 0.9561], ["O", 0.7557, 0.9999, 0.4834], ["Ca", 0.9384, 0.995, 0.5227], ["Ca", 0.7916, 0.2031, 0.4724], ["Ca", 0.4167, 0.5738, 0.9122], ["O", 0.8996, 0.8556, 0.6413], ["O", 0.9056, 0.404, 0.6586], ["O", 0.6098, 0.8977, 0.6175], ["O", 0.7694, 0.9593, 0.959], ["O", 0.8645, 0.3663, 0.3917], ["Ca", 0.4243, 0.6226, 0.5165], ["O", 0.9371, 0.501, 0.8704], ["Ca", 0.8497, 0.0739, 0.7601], ["Ca", 0.1044, 0.8658, 0.6163], ["O", 0.3252, 0.0144, 0.5997], ["Ca", 0.5129, 0.6433, 0.785], ["O", 0.0774, 0.6632, 0.6048], ["O", 0.3761, 0.8493, 0.3937], ["O", 0.3236, 0.4867, 0.4773], ["Ca", 0.8891, 0.384, 0.9182], ["O", 0.9482, 0.2876, 0.9691], ["Ca", 0.6988, 0.8077, 0.5037], ["Ca", 0.93, 0.4329, 0.81], ["Ca", 0.259, 0.4838, 0.4196], ["O", 0.4353, 0.0647, 0.4268], ["Ca", 0.1848, 0.1271, 0.46], ["O", 0.2944, 0.4773, 0.9598], ["O", 0.8236, 0.8325, 0.5515], ["O", 0.1205, 0.1413, 0.9874], ["Ca", 0.5269, 0.9543, 0.7329], ["Ca", 0.9329, 0.6321, 0.6473], ["O", 0.1351, 0.4391, 0.8153], ["Ca", 0.2287, 0.7873, 0.9407], ["Ca", 0.9818, 0.2921, 0.5352], ["O", 0.6283, 0.6214, 0.3844], ["O", 0.1333, 0.1133, 0.3914], ["O", 0.9041, 0.057, 0.8178], ["O", 0.4732, 0.074, 0.6772], ["Ca", 0.9331, 0.8588, 0.8368], ["O", 0.5756, 0.8795, 0.4303], ["O", 0.3132, 0.0033, 0.742], ["Ca", 0.3978, 0.864, 0.6429], ["Ca", 0.139, 0.5138, 0.8763], ["Ca", 0.7685, 0.9604, 0.4235], ["O", 0.4686, 0.4753, 0.4096], ["O", 0.4969, 0.8473, 0.8046], ["Ca", 0.3056, 0.752, 0.8309], ["Ca", 0.0661, 0.7134, 0.7731], ["Ca", 0.7691, 0.5967, 0.8517], ["O", 0.7116, 0.1834, 0.6317], ["O", 0.8053, 0.7417, 0.4166], ["Ca", 0.2543, 0.0903, 0.6864], ["O", 0.2621, 0.6806, 0.8886], ["Ca", 0.6484, 0.1684, 0.6936], ["Ca", 0.5004, 0.2654, 0.4274], ["Ca", 0.2904, 0.2904, 0.9337], ["O", 0.9532, 0.1283, 0.5752], ["O", 0.4947, 0.8294, 0.5159], ["Ca", 0.5503, 0.5766, 0.6939], ["O", 0.2294, 0.6656, 0.5341], ["Ca", 0.1398, 0.5262, 0.5007], ["O", 0.3141, 0.1168, 0.5089], ["O", 0.0034, 0.7918, 0.9579], ["Ca", 0.766, 0.1743, 0.8464], ["O", 0.993, 0.9065, 0.7547], ["O", 0.5428, 0.6195, 0.852], ["O", 0.6401, 0.6058, 0.4835], ["O", 0.7381, 0.9474, 0.7185], ["O", 0.5669, 0.2496, 0.4856], ["Ca", 0.7069, 0.3991, 0.6385], ["Ca", 0.0359, 0.3031, 0.7084], ["O", 0.4889, 0.2505, 0.9531], ["Ca", 0.2529, 0.5677, 0.5874], ["O", 0.4841, 0.4687, 0.5532], ["Ca", 0.5123, 0.4135, 0.8424], ["Ca", 0.9958, 0.9203, 0.6937], ["O", 0.3916, 0.7203, 0.5982], ["Ca", 0.7009, 0.8229, 0.6687], ["Ca", 0.0199, 0.7391, 0.4304], ["O", 0.2131, 0.6882, 0.4107], ["O", 0.6665, 0.6033, 0.7439], ["Ca", 0.8369, 0.5466, 0.4622], ["Ca", 0.8074, 0.7594, 0.7509], ["Ca", 0.5024, 0.0349, 0.4883], ["Ca", 0.016, 0.7303, 0.5465], ["O", 0.875, 0.3201, 0.7504], ["O", 0.2008, 0.8837, 0.672], ["O", 0.9798, 0.6656, 0.4867], ["O", 0.6363, 0.1226, 0.9906], ["O", 0.8875, 0.6716, 0.8024], ["Ca", 0.9229, 0.2054, 0.6329], ["O", 0.6285, 0.6446, 0.9847], ["Ca", 0.5967, 0.8354, 0.8619]]}, "structure_after_r2scan": {"lattice_angstrom": [[10.88, 0.0, 0.0], [0.0, 10.88, 0.0], [0.0, 0.0, 35.989]], "sites_fractional": [["Si", 0.0286, 0.0107, 0.378], ["Si", 0.2383, 0.216, 0.3774], ["Si", 0.9755, 0.4664, 0.3809], ["Si", 0.2758, 0.7567, 0.3768], ["Si", 0.501, 0.9271, 0.4057], ["Si", 0.7724, 0.2578, 0.3763], ["Si", 0.5311, 0.5097, 0.3691], ["Si", 0.7403, 0.7161, 0.3766], ["Si", 0.1257, 0.3666, 0.3427], ["Si", 0.3894, 0.1097, 0.3428], ["Si", 0.1362, 0.8721, 0.3399], ["Si", 0.3829, 0.6235, 0.3365], ["Si", 0.634, 0.361, 0.3361], ["Si", 0.8839, 0.1183, 0.3404], ["Si", 0.6238, 0.8784, 0.3483], ["Si", 0.8814, 0.6126, 0.3395], ["Si", 0.0012, 0.249, 0.3021], ["Si", 0.2555, 0.0055, 0.3024], ["Si", 0.0025, 0.7489, 0.3032], ["Si", 0.2473, 0.4968, 0.3028], ["Si", 0.4923, 0.2434, 0.3021], ["Si", 0.7464, 0.9973, 0.3049], ["Si", 0.5067, 0.7591, 0.303], ["Si", 0.7521, 0.4979, 0.3007], ["Si", 0.125, 0.125, 0.2645], ["Si", 0.375, 0.375, 0.2645], ["Si", 0.125, 0.625, 0.2645], ["Si", 0.375, 0.875, 0.2645], ["Si", 0.625, 0.125, 0.2645], ["Si", 0.875, 0.375, 0.2645], ["Si", 0.625, 0.625, 0.2645], ["Si", 0.875, 0.875, 0.2645], ["Si", 0.0, 0.0, 0.2267], ["Si", 0.25, 0.25, 0.2267], ["Si", 0.0, 0.5, 0.2267], ["Si", 0.25, 0.75, 0.2267], ["Si", 0.5, 0.0, 0.2267], ["Si", 0.75, 0.25, 0.2267], ["Si", 0.5, 0.5, 0.2267], ["Si", 0.75, 0.75, 0.2267], ["Si", 0.125, 0.375, 0.1889], ["Si", 0.375, 0.125, 0.1889], ["Si", 0.125, 0.875, 0.1889], ["Si", 0.375, 0.625, 0.1889], ["Si", 0.625, 0.375, 0.1889], ["Si", 0.875, 0.125, 0.1889], ["Si", 0.625, 0.875, 0.1889], ["Si", 0.875, 0.625, 0.1889], ["Si", 0.0, 0.25, 0.1512], ["Si", 0.25, 0.0, 0.1512], ["Si", 0.0, 0.75, 0.1512], ["Si", 0.25, 0.5, 0.1512], ["Si", 0.5, 0.25, 0.1512], ["Si", 0.75, 0.0, 0.1512], ["Si", 0.5, 0.75, 0.1512], ["Si", 0.75, 0.5, 0.1512], ["Si", 0.125, 0.125, 0.1134], ["Si", 0.375, 0.375, 0.1134], ["Si", 0.125, 0.625, 0.1134], ["Si", 0.375, 0.875, 0.1134], ["Si", 0.625, 0.125, 0.1134], ["Si", 0.875, 0.375, 0.1134], ["Si", 0.625, 0.625, 0.1134], ["Si", 0.875, 0.875, 0.1134], ["Si", 0.001, 0.9958, 0.0772], ["Si", 0.2505, 0.2524, 0.0755], ["Si", 0.9958, 0.5037, 0.0756], ["Si", 0.2523, 0.7521, 0.0754], ["Si", 0.495, 0.0007, 0.0746], ["Si", 0.7476, 0.2539, 0.0745], ["Si", 0.5032, 0.4963, 0.0745], ["Si", 0.7464, 0.7534, 0.0744], ["Si", 0.1238, 0.3803, 0.0392], ["Si", 0.3703, 0.1272, 0.0359], ["Si", 0.1277, 0.8798, 0.0379], ["Si", 0.376, 0.6226, 0.0385], ["Si", 0.6269, 0.379, 0.0324], ["Si", 0.8732, 0.1166, 0.0413], ["Si", 0.612, 0.8707, 0.0355], ["Si", 0.8734, 0.6297, 0.0364], ["Si", 0.0085, 0.2353, 0.0072], ["Si", 0.2205, 0.0281, 0.9976], ["Si", 0.0256, 0.7356, 0.0008], ["Si", 0.2324, 0.521, 0.0013], ["Si", 0.5185, 0.2257, 0.998], ["Si", 0.7323, 0.0117, 0.0023], ["Si", 0.5023, 0.7255, 0.9954], ["Si", 0.7326, 0.5335, 0.9955], ["Ca", 0.1065, 0.0231, 0.7911], ["O", 0.2224, 0.6654, 0.7752], ["O", 0.1371, 0.6351, 0.9896], ["O", 0.9814, 0.1746, 0.4894], ["Ca", 0.2193, 0.4559, 0.7723], ["Ca", 0.5343, 0.6819, 0.598], ["O", 0.6836, 0.3524, 0.8271], ["O", 0.6455, 0.6082, 0.6506], ["Ca", 0.6146, 0.3487, 0.7676], ["O", 0.0825, 0.2632, 0.9058], ["Ca", 0.4588, 0.0312, 0.8184], ["O", 0.2795, 0.1245, 0.8157], ["Ca", 0.3417, 0.204, 0.761], ["O", 0.1913, 0.2949, 0.7286], ["O", 0.8122, 0.404, 0.5013], ["O", 0.7923, 0.5242, 0.9546], ["Ca", 0.6181, 0.4396, 0.5161], ["O", 0.5776, 0.0276, 0.8688], ["O", 0.9788, 0.957, 0.4175], ["O", 0.1616, 0.4094, 0.5365], ["Ca", 0.7544, 0.9479, 0.5991], ["Ca", 0.1947, 0.251, 0.8541], ["Ca", 0.1629, 0.1172, 0.5624], ["Ca", 0.9618, 0.1167, 0.9335], ["Ca", 0.3397, 0.3374, 0.5084], ["Ca", 0.7831, 0.489, 0.7168], ["Ca", 0.7984, 0.754, 0.9439], ["O", 0.7898, 0.1872, 0.9065], ["O", 0.0817, 0.9295, 0.5553], ["O", 0.5509, 0.1398, 0.7642], ["O", 0.0235, 0.5186, 0.4208], ["O", 0.7568, 0.7779, 0.8847], ["O", 0.4191, 0.4173, 0.7863], ["O", 0.3241, 0.3816, 0.8847], ["O", 0.6011, 0.3754, 0.6987], ["Ca", 0.497, 0.6519, 0.4386], ["O", 0.2545, 0.9799, 0.9567], ["O", 0.9972, 0.1241, 0.6792], ["Ca", 0.2489, 0.8029, 0.7273], ["O", 0.2767, 0.2693, 0.419], ["Ca", 0.2923, 0.8689, 0.5552], ["O", 0.7108, 0.1918, 0.4125], ["O", 0.08, 0.856, 0.8256], ["O", 0.882, 0.6759, 0.7122], ["O", 0.4407, 0.7725, 0.702], ["Ca", 0.4874, 0.0818, 0.6193], ["Ca", 0.6231, 0.0972, 0.9279], ["O", 0.434, 0.7422, 0.9553], ["O", 0.7314, 0.0215, 0.4854], ["Ca", 0.9099, 0.0214, 0.5262], ["Ca", 0.7741, 0.2212, 0.4728], ["Ca", 0.3946, 0.5612, 0.913], ["O", 0.8621, 0.8493, 0.6415], ["O", 0.8693, 0.4071, 0.661], ["O", 0.5702, 0.8881, 0.6212], ["O", 0.7722, 0.9652, 0.9609], ["O", 0.8638, 0.3685, 0.3928], ["Ca", 0.4124, 0.6487, 0.5179], ["O", 0.9119, 0.4799, 0.8676], ["Ca", 0.8151, 0.0822, 0.7606], ["Ca", 0.0721, 0.8596, 0.6171], ["O", 0.2931, 0.0228, 0.6035], ["Ca", 0.4787, 0.6316, 0.7938], ["O", 0.0334, 0.6617, 0.6018], ["O", 0.3795, 0.8411, 0.3982], ["O", 0.333, 0.521, 0.4727], ["Ca", 0.8752, 0.3732, 0.9198], ["O", 0.9301, 0.2787, 0.9722], ["Ca", 0.6681, 0.8233, 0.5026], ["Ca", 0.9065, 0.3495, 0.816], ["Ca", 0.2564, 0.4807, 0.4151], ["O", 0.4656, 0.0518, 0.4274], ["Ca", 0.1492, 0.1289, 0.4593], ["O", 0.285, 0.4714, 0.9623], ["O", 0.8054, 0.8512, 0.5491], ["O", 0.1159, 0.1393, 0.9883], ["Ca", 0.4851, 0.9588, 0.7311], ["Ca", 0.8951, 0.6313, 0.6472], ["O", 0.1085, 0.3963, 0.8191], ["Ca", 0.2184, 0.7827, 0.9425], ["Ca", 0.9729, 0.3243, 0.5321], ["O", 0.6309, 0.6117, 0.3877], ["O", 0.1313, 0.115, 0.3916], ["O", 0.8894, 0.099, 0.818], ["O", 0.4371, 0.0715, 0.6791], ["Ca", 0.8842, 0.8804, 0.8431], ["O", 0.5818, 0.8486, 0.436], ["O", 0.2765, 0.9999, 0.7441], ["Ca", 0.3592, 0.8636, 0.6473], ["Ca", 0.1143, 0.4959, 0.8759], ["Ca", 0.7648, 0.9649, 0.4266], ["O", 0.4655, 0.4598, 0.4068], ["O", 0.4514, 0.8277, 0.8152], ["Ca", 0.2537, 0.7634, 0.8336], ["Ca", 0.0118, 0.735, 0.778], ["Ca", 0.7544, 0.5941, 0.8515], ["O", 0.6773, 0.1818, 0.6326], ["O", 0.8096, 0.7449, 0.4159], ["Ca", 0.2141, 0.0859, 0.6886], ["O", 0.238, 0.6706, 0.8896], ["Ca", 0.6161, 0.1655, 0.6947], ["Ca", 0.4993, 0.2548, 0.4234], ["Ca", 0.2672, 0.2813, 0.9392], ["O", 0.9497, 0.1684, 0.5742], ["O", 0.4726, 0.855, 0.5223], ["Ca", 0.5111, 0.5713, 0.7001], ["O", 0.211, 0.6898, 0.532], ["Ca", 0.1383, 0.5618, 0.4916], ["O", 0.2849, 0.1321, 0.5081], ["O", 0.9962, 0.7904, 0.9597], ["Ca", 0.7261, 0.1632, 0.8502], ["O", 0.9596, 0.9252, 0.7555], ["O", 0.5287, 0.5966, 0.8576], ["O", 0.6216, 0.6195, 0.4852], ["O", 0.6991, 0.9502, 0.7192], ["O", 0.5385, 0.2675, 0.4864], ["Ca", 0.6691, 0.3986, 0.6409], ["Ca", 0.999, 0.3006, 0.7091], ["O", 0.4736, 0.2425, 0.9554], ["Ca", 0.2093, 0.5743, 0.5823], ["O", 0.4914, 0.5167, 0.56], ["Ca", 0.4869, 0.3963, 0.846], ["Ca", 0.9527, 0.919, 0.6945], ["O", 0.3364, 0.7257, 0.6032], ["Ca", 0.6678, 0.8138, 0.6708], ["Ca", 0.0159, 0.7461, 0.4266], ["O", 0.2108, 0.6864, 0.4112], ["O", 0.6271, 0.5929, 0.7502], ["Ca", 0.8195, 0.5658, 0.4614], ["Ca", 0.7507, 0.7647, 0.7528], ["Ca", 0.4828, 0.052, 0.4915], ["Ca", 0.9878, 0.7454, 0.543], ["O", 0.8397, 0.3116, 0.7512], ["O", 0.1598, 0.8801, 0.6749], ["O", 0.9678, 0.682, 0.4838], ["O", 0.6299, 0.1212, 0.9927], ["O", 0.8312, 0.722, 0.8067], ["Ca", 0.8902, 0.2104, 0.6318], ["O", 0.6273, 0.6427, 0.986], ["Ca", 0.561, 0.8123, 0.871]]}, "definitions": "The barrier for holes is the channel's valence edge less the insulator's, and that for electrons is the insulator's conduction edge less the channel's. By our own rule, the glass's valence edge passes over one filled level for every 20 anions, which in oxides usually puts it 0.2 to 0.7 eV under the highest, and with nitrogen can put it further. Its conduction edge passes over up to as many empty levels that are spread over fewer than ten atoms.", "run_times": ["r²SCAN and HSE06 on the channel's crystal in our DFT code (8 atoms): 26 s on 16 vCPUs (Intel Xeon).", "melt, quench and vibrations of the glass with PET-MAD, 6 runs (112 atoms): 1,870 to 2,284 s each on 4 vCPUs (AMD EPYC).", "r²SCAN relaxation of the glass in our DFT code, 6 runs (112 atoms): 133 to 741 s each on 16 vCPUs (AMD EPYC).", "levels of the glass in our DFT code, once with HSE06 and twice with dielectric-dependent PBE0, 6 runs (112 atoms): 326 to 710 s each on 16 vCPUs (AMD EPYC, Intel Xeon).", "melt and quench of the insulator on the channel with PET-MAD, 10 runs (228 atoms): 492 to 1,192 s each on 16 vCPUs (AMD EPYC, Intel Xeon).", "r²SCAN relaxation of the stack in our DFT code, 10 runs (228 atoms): 151 to 983 s each on 16 vCPUs (AMD EPYC, Intel Xeon)."]}